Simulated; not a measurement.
{"formula": "CuScTe2", "space_group": "P3m1", "property": "refractive index and optical absorption", "method": {"name": "r²SCAN+rVV10 by independent particles, moved to HSE06's gap, without excitons, local fields, phonons or spin–orbit coupling", "program": "dft", "known_error": "In our tests on 54 crystals with direct gaps over 1.2 eV, it missed the refractive index measured below the gap by 3% on average, while Abbe numbers were about a quarter too high, and absorption near the edge was often only half the measured."}, "notes": ["The onsets share the error of HSE06's gap. In our tests on 80 compounds of Cu or Ag, HSE06 missed the measured gap by 0.35 eV on average, and was usually too narrow.", "The remaining notes are on the crystal's structure and ground state.", "r²SCAN+rVV10 puts Cu's and Ag's filled d levels too high, so such a compound's gap is typically 0.6 to 1.1 eV too narrow, and can close.", "With spin–orbit coupling a gap in r²SCAN+rVV10 is usually too narrow, so it needn't be nearer the real one than the gap without."], "caution": "Some of these results are doubtful; see the notes after them.", "structure": {"cell": {"a": 4.19, "c": 6.726}, "sites": [["Cu", "1a", 0, 0, 0], ["Sc", "1b", "1/3", "2/3", 0.3848], ["Te", "1a", 0, 0, 0.62], ["Te", "1c", "2/3", "1/3", 0.1218]], "relaxed_in": "r²SCAN+rVV10", "starting_structure": "a calculated one from the Open Quantum Materials Database"}, "values": {"refractive_index_at_long_wavelengths": 3.46, "electronic_permittivity": 12.0, "refractive_index_at_589_nm": 4.26, "refractive_index_at_589_nm_by_polarisation": {"across c": 4.26, "along c": 4.25}, "birefringence_at_long_wavelengths": 0.035, "birefringence_at_589_nm": 0.012, "abbe_number": null, "onset_of_direct_absorption_at_1_per_μm_eV": 1.48, "onset_above_band_gap_eV": 0.66, "onset_of_direct_absorption_at_10_per_μm_eV": 1.64, "direct_absorption_at_589_nm_per_μm": 32, "efficiency_of_an_ideal_solar_cell_0.5_μm_thick_by_direct_absorption_percent": 14.4}, "ground_state": {"method": "r²SCAN+rVV10", "program": "dft", "energy_above_hull_meV_per_atom": 36, "magnetic_order": "none"}, "notes_on_the_results": {"notes": ["Every transition is moved up by 0.55 eV, which makes the least direct gap 1.47 eV, as in HSE06. The band gap in HSE06 is 0.83 eV, and without phonons nothing is absorbed between the two.", "The transition across r²SCAN+rVV10's least direct gap, at Γ, is allowed: its Kane energy 2|p|²/m is 1.99 eV, as a mean over polarisations (3.0 across c and 0.06 along c). Several states lie at each end, and the Kane energy is summed over those at one end. Another strong transition lies only 0.09 eV higher, and isn't counted.", "The polarisations' onsets lie close together: their spread, from where one reaches 1 per μm to where all do, is 0.01 eV.", "Up to 8 eV, the mean ε₂, smoothed by 0.1 eV, has peaks of 13 at 2.3 eV and 15 at 3.4 eV.", "Light of 589 nm lies above the direct gap, so the index there is the real part of a complex one, which we haven't tested and which can change fast with the wavelength. The mean index doesn't rise from 656 nm to 486, where it is 4.34 and 3.41, so it has no Abbe number.", "Sunlight (AM1.5G) offers 53.0 mA/cm² above the band gap of 0.83 eV, of which a film 500 nm thick on a mirror, with no reflection at its front, absorbs 29.6 by direct transitions. With only the radiative loss of a perfect absorber with that gap, a film's efficiency would be 14.4%. With so indirect a gap a real film also absorbs with a phonon's help, as silicon does, and could be far more efficient.", "Spin–orbit coupling, which is left out, narrows the least direct gap by 0.27 eV, and may move the onsets by as much. A solar cell's efficiency could be far from this one.", "The remaining notes are on the crystal's structure and ground state.", "Another structure of this formula, one built by analogy with a form of AgScS₂, in space group R3m, lies 28 meV per atom below the crystal."]}, "run_times": {"this_property": ["HSE06 single point with band energies (4 atoms, 196 k-points, bands at 2 k-points): 26 s on 16 vCPUs (AMD EPYC).", "HSE06 single point (4 atoms, 196 k-points): 13 s on 16 vCPUs (AMD EPYC).", "r²SCAN+rVV10 single point with independent-particle optics (4 atoms, 450 k-points, 56 bands, k·p interpolation between the k-points): 36 s on 4 vCPUs (AMD EPYC).", "r²SCAN+rVV10 single point with independent-particle optics (4 atoms, 450 k-points, 1 k-point for the optics, 12 empty bands): 21 s on 4 vCPUs (AMD EPYC).", "Together these used 14 vCPU-minutes."]}}